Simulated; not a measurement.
{"formula": "Cd3Zn2TeSe4", "space_group": "Imm2", "property": "relaxed structure and formation energy", "method": {"name": "r²SCAN+rVV10", "program": "dft", "known_error": "On compounds with a large volume per atom in our tests, it missed measured formation enthalpies by 0.06 eV per atom and volumes by 1.7% on average. Its competing phases and elements may have used one too. Put on one zero, their energies agreed within 0.13 meV per atom in nine of ten, but about one magnetic run in fifty ended in another state."}, "notes": ["A learned potential took the relaxation's first steps, and DFT finished it. No distortion of lower symmetry was looked for, except any that an order of spins or orbitals brings, so the crystal may be unstable against one.", "The values with spin–orbit coupling rest on a further run, with no atom moved. All the others leave it out.", "The hull is built from a list of measured and predicted phases of these elements, in the same method. Most of those were relaxed by a learned potential and then loosely by DFT, which in a few left the potential's cell as it was.", "A label such as Cd1 counts that element's sites, in the structure's order.", "Our list of phases has no other structure of this formula, so none was compared.", "Without spin–orbit coupling, a narrow gap in r²SCAN+rVV10 of a compound of Sb, Te, Hg or Tl can be too wide as well as too narrow."], "values": {"formation_energy_eV_per_atom": -0.696, "energy_above_hull_meV_per_atom": 29, "cohesive_energy_eV_per_atom": 2.76, "band_gap_eV": 0.82, "gap_is_direct": false, "least_direct_gap_eV": 0.83, "density_g_per_cm3": 5.64, "volume_Å3_per_atom": 26.84, "magnetic_order": "none", "formation_energy_with_spin_orbit_eV_per_atom": -0.693, "band_gap_with_spin_orbit_eV": 0.76, "least_direct_gap_with_spin_orbit_eV": 0.76, "dimensions_of_bonding": 3, "is_polar": true, "nearest_neighbours_Å": {"Zn–Se": 2.44, "Cd–Se": 2.64, "Cd–Te": 2.77}, "neighbours": {"Cd1": "2 Se at 2.64 Å and 2 Te at 2.77 Å [CdSe₂Te₂ tetrahedron, angles 99 to 127°]", "Cd2": "3 Se at 2.64 Å and 1 Te at 2.79 Å [CdSe₃Te tetrahedron, angles 105 to 113°]", "Zn": "4 Se (1 at 2.44, 1 at 2.47 and 2 at 2.50 Å) [ZnSe₄ tetrahedron, angles 104 to 115°]", "Te": "4 Cd (2 at 2.77 and 2 at 2.79 Å)", "Se1": "1 Zn at 2.44 Å and 3 Cd at 2.64 Å", "Se2": "3 Zn (1 at 2.47 and 2 at 2.50 Å) and 1 Cd at 2.64 Å"}, "shortest_distances_of_other_pairs_Å": {"Cd–Zn": 3.91}, "lowest_mixture_of_other_formulas": [{"formula": "CdSe", "space_group": "P6_3mc", "share_of_atoms": 0.4, "formation_energy_eV_per_atom": -0.726, "structure_is_from": "the Materials Project"}, {"formula": "ZnSe", "space_group": "F-43m", "share_of_atoms": 0.4, "formation_energy_eV_per_atom": -0.828, "structure_is_from": "the Materials Project"}, {"formula": "CdTe", "space_group": "F-43m", "share_of_atoms": 0.2, "formation_energy_eV_per_atom": -0.517, "structure_is_from": "the Materials Project"}], "energy_above_that_mixture_meV_per_atom": 29}, "structure": {"cell": {"a": 4.215, "b": 21.477, "c": 5.929}, "sites": [["Cd", "2a", 0, 0, 0], ["Cd", "4d", 0, 0.3863, 0.0332], ["Zn", "4d", 0, 0.2042, 0.0311], ["Te", "2b", 0, 0.5, 0.804], ["Se", "4d", 0, 0.1101, 0.8001], ["Se", "4d", 0, 0.2904, 0.7558]], "relaxed_in": "r²SCAN+rVV10", "before_relaxation": {"source": "a calculated one, made by putting other elements into a structure from the Materials Project or the Crystallography Open Database and relaxing it with the learned potential PET-OMat", "space_group": "Imm2", "cell": {"a": 4.297, "b": 21.709, "c": 6.09}, "sites": [["Cd", "2a", 0, 0, 0], ["Cd", "4d", 0, 0.3871, 0.0307], ["Zn", "4d", 0, 0.2042, 0.0258], ["Te", "2b", 0, 0.5, 0.796], ["Se", "4d", 0, 0.1096, 0.793], ["Se", "4d", 0, 0.2911, 0.7527]]}}, "notes_on_the_results": {"notes": ["Through its 2 Te and 2 Se, Cd1 shares corners with 10 Cd (Cd–Te/Se–Cd 99 to 108°) and 2 Zn. Through its 1 Te and 3 Se, Cd2 shares corners with 7 Cd (Cd–Se/Te–Cd 106 to 122°) and 5 Zn. Through its 4 Se, Zn shares corners with 6 Cd and 6 Zn (Zn–Se–Zn 113 to 115°).", "The formation energy is relative to hcp Cd, hcp Zn, trigonal Te and trigonal Se.", "No moments survive from a start with parallel spins.", "The band gap is indirect, from the zone-boundary point k = (0, 1, 0) to Γ. At their nearest, the two edges' k-points lie 0.29 Å⁻¹ apart. The least direct gap lies at Γ. Here k is in the reciprocal axes of the conventional cell."]}, "run_times": {"relaxation_and_ground_state": ["The learned potential PET-MAD, first guess at the structure, which DFT may not use (10 atoms): 17 s on 4 vCPUs (Intel Xeon).", "r²SCAN+rVV10 single point, 4 runs (10 atoms): from 12 s (48 k-points) to 31 s (200 k-points) on 4 vCPUs (AMD EPYC), summing to 90 s.", "r²SCAN+rVV10 relaxation (10 atoms, 80 k-points, 5 steps): 13 s on 16 vCPUs (AMD EPYC).", "r²SCAN+rVV10 single point with band energies (10 atoms, 80 k-points, bands at 108 k-points): 16 s on 16 vCPUs (AMD EPYC).", "r²SCAN+rVV10 single point with band energies (10 atoms, 80 k-points, bands at 16 k-points): 23 s on 4 vCPUs (AMD EPYC).", "r²SCAN+rVV10+SOC single point with band energies (10 atoms, 48 k-points, bands at 9 k-points): 19 s on 16 vCPUs (AMD EPYC).", "Together these used 21 vCPU-minutes."]}}